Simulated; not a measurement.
{"property": "core-level binding energies and their shifts (XPS)", "surface": "Ru(0001), with a quarter layer of O in hcp hollows (2×2)", "species": "RuCp2 (bis(cyclopentadienyl)ruthenium), adsorbed whole. 1 of its C is bonded to 1 Ru of the surface; 1 of its H is bonded to 1 Ru of the surface.", "structure_from": "r²SCAN+rVV10 in our DFT code relaxed it, after a search with a learned potential. It's the lowest structure found in which the adsorbate stays whole, and its reactions, which may lead lower, weren't searched for. In that functional it lies at -1.08 eV from the clean slab and the free adsorbate.", "series": ["Core levels after adsorption of compounds of Ru on Ru(0001), with a quarter layer of O in hcp hollows (2×2), changing the ligands", "Core levels after adsorption of the compounds MCp2 on Ru(0001), with a quarter layer of O in hcp hollows (2×2), changing the central atom M", "Core levels after adsorption of RuCp2 on metals with adsorbed O, changing the metal, with its usual cover of O", "Core levels after adsorption of RuCp2 on the metals, nitrides and oxides that meet in selective deposition, changing the surface", "Core levels after adsorption of RuCp2 on Ru(0001), changing how the surface is ended"], "slab": "The slab was cut from the bulk crystal, with 4 atomic layers. The lowest 2 are held at the bulk's places. Here its cell has 65 Ru, 4 O, 10 C and 10 H in all, on 1.01 nm², which makes 0.99 of the added species per nm².", "definition": "A binding energy is the energy that takes one electron out of that atom's core shell, with the other electrons relaxed and the nuclei held, as in the main line of an X-ray photoelectron spectrum (XPS). It counts from the Fermi level. For a shift from a gas, the clean face's work function is added. A shift is this line less the other, so that a positive one is a higher binding energy. Its initial-state part is the change in the depth of the shell's Kohn–Sham level without a hole, and its final-state part is the rest, which is negative where the hole is better screened. Satellites, multiplets and vibrations are left out.", "method": "Plane-wave PAW DFT in VASP 6.6.1, in r²SCAN, RPBE and PBEsol, all on that one structure, with a cutoff of 450 eV, real-space projectors, Gaussian smearing of 0.15 eV, a shifted 3×3 mesh, and the Coulomb kernel cut off across the vacuum. The PAW files are Ru, O, C and H. Each energy is the difference of two self-consistent total energies, with and without the hole (ΔSCF). The hole is spherical and has no spin, and the rest of the core is frozen. The runs have no spin. The electron goes to the Fermi level. Our own classical correction, for a charge and its mirror image with the calculated dipole, takes out the repulsion of the hole's periodic images. Charges are Bader's, from critic2, and count the hole's own. They're only a rough guide to a shift, since a hole makes its atom's basin swell, and the border between two atoms of one element moves easily. So a species' gain of Bader electrons overstates what the hole draws from the slab, most of all where its atom is bonded to the surface. A bond here is a distance within about 0.4 Å of the sum of two covalent radii.", "scale": "The calculation gives only differences, so each functional is made to match one measured line of each element, which no shift depends on: Ru 3d5/2 at 280 eV from the Fermi level in ruthenium (as given by the X-Ray Data Booklet); C 1s at 290.84 eV in CH4 gas (as given by Wang and Chong, 2025).", "known_errors": "Our lab check was on faces of metals, clean and with atoms or small molecules. r²SCAN missed 19 measured shifts of the substrate's own top atoms by 0.07 eV on average, or 20% of their mean size (RPBE by 0.06 eV and PBEsol by 0.06 eV), and by 0.1 at most, and had the right sign in 15 of the 15 of 0.2 eV or more. It missed 34 binding energies by 0.20 eV on average, or 0.05% (RPBE by 0.26 eV and PBEsol by 0.27 eV), and by 0.7 at most. In a change of those from one species or surface to another it missed by 0.29 eV, or 23% of the changes' mean size. That met our own marks. It had no case like this one, with such a species on this sort of substrate, so these values' errors may be larger. A transition metal's own line in a compound is less sure: r²SCAN missed 6 measured shifts of Ti, Cr, Fe and Co between gases by 0.45 eV on average, or 18% (HSE06 by 0.30 eV). On the molecules by which we chose the PAW files, r²SCAN's shifts differed on average from those of all-electron PySCF, whose whole core relaxes, by 0.34 eV for Ru (5%; 3 molecules; 0.07 eV in the final-state part alone) and 0.05 eV for C (1%; 10 molecules; 0.03 eV in the final-state part alone). In tests on Al, Cu or Ru, a line moved by 0.02 eV on average and 0.07 at most with the holes twice as far apart, at the same coverage (6 holes, in PBEsol); by 0.01 eV on average and 0.02 at most with a finer k-mesh (6 holes, in PBEsol); by 0.04 eV on average and 0.14 at most with a cutoff of 600 eV and exact projectors (6 holes, in r²SCAN). At the top of a tall species the holes' distance moved one by 0.11 eV. No thicker slab of a metal was tested. No shift of a surface species from a free molecule was checked against measurements, and such a one also has the error of the face's vacuum level. The lines are for this coverage, and include the field of the species in the other cells. In three PBEsol tests outside metals, a quarter of the coverage moved a line by 0.14 to 0.37 eV, or 14 to 27% of the species' change to the vacuum level. A line also depends on its structure: bonds 0.02 Å shorter moved one molecule's Hf 4f by 0.22 eV.", "substrate": {"about": "Its own lines are of a hole in a supercell of 96 atoms of the bulk crystal, at the slab's calculated lattice. The scales' crystals have lattices of their own, so even a pure metal's line can differ a little from the one that sets its scale.", "binding_energy_eV": {"Ru 3d5/2": {"r²SCAN": 279.99, "RPBE": 280.0, "PBEsol": 279.99}}, "clean_face's_work_function_eV": {"r²SCAN": 5.21, "RPBE": 5.02, "PBEsol": 5.3}, "work_function_with_the_species_in_r²SCAN_eV": 4.1}, "lines": [{"line": "Ru 3d5/2", "atom": "Ru1", "which_is": "Ru in RuCp2, bonded to 10 C", "atoms_like_it_with_itself": 1, "bond_lengths_ang": {"C": "2.16 to 2.20"}, "height_over_the_clean_face's_outermost_heavy_atom_ang": 3.1, "binding_energy_eV": {"r²SCAN": 280.23, "RPBE": 280.21, "PBEsol": 280.1}, "shifts": [{"from": "the substrate's own line", "eV": {"r²SCAN": 0.24, "RPBE": 0.21, "PBEsol": 0.1}, "initial-state_part_in_r²SCAN_eV": -1.26, "final-state_part_in_r²SCAN_eV": 1.5}, {"from": "free RuCp2's Ru bonded to 10 C", "eV": {"r²SCAN": -0.32, "RPBE": -0.43, "PBEsol": -0.32}, "initial-state_part_in_r²SCAN_eV": 1.42, "final-state_part_in_r²SCAN_eV": -1.74}], "in_r²SCAN": {"bader_charge_without_and_with_the_hole_e": [0.62, 0.36], "species'_gain_of_bader_electrons_with_the_hole": 0.58, "correction_for_the_hole's_images_already_included_eV": -0.1}}, {"line": "C 1s", "atom": "C2", "which_is": "C in RuCp2, bonded to H, 2 C and Ru, and to Ru of the surface", "atoms_like_it_with_itself": 1, "bond_lengths_ang": {"H": [1.14], "C": [1.45, 1.45], "Ru": [2.17], "surface Ru": [2.37]}, "height_over_the_clean_face's_outermost_heavy_atom_ang": 1.2, "binding_energy_eV": {"r²SCAN": 284.5, "RPBE": 284.56, "PBEsol": 284.62}, "shifts": [{"from": "free RuCp2's C bonded to H, 2 C and Ru", "eV": {"r²SCAN": -0.37, "RPBE": -0.44, "PBEsol": -0.3}, "initial-state_part_in_r²SCAN_eV": 1.74, "final-state_part_in_r²SCAN_eV": -2.11}], "in_r²SCAN": {"bader_charge_without_and_with_the_hole_e": [-0.22, -1.2], "species'_gain_of_bader_electrons_with_the_hole": 0.48, "correction_for_the_hole's_images_already_included_eV": -0.08}}, {"line": "C 1s", "atom": "C3", "which_is": "C in RuCp2, bonded to H, 2 C and Ru", "atoms_like_it_with_itself": 9, "bond_lengths_ang": {"H": [1.08], "C": [1.43, 1.43], "Ru": [2.17]}, "height_over_the_clean_face's_outermost_heavy_atom_ang": 4.8, "doubt": "With a hole in every cell the work function is under 2 eV, so the species probably draws too many electrons. In one such test, putting the holes twice as far apart cut those by 30%, and the line by 0.11 eV. The hole draws much of an electron from the slab, although it lies over 4 Å above the surface. That state may be weak in a spectrum, whose main line would then lie higher.", "binding_energy_eV": {"r²SCAN": 284.85, "RPBE": 284.9, "PBEsol": 284.89}, "shifts": [{"from": "free RuCp2's C bonded to H, 2 C and Ru", "eV": {"r²SCAN": -0.02, "RPBE": -0.1, "PBEsol": -0.02}, "initial-state_part_in_r²SCAN_eV": 1.27, "final-state_part_in_r²SCAN_eV": -1.29}], "in_r²SCAN": {"bader_charge_without_and_with_the_hole_e": [-0.11, -1.22], "species'_gain_of_bader_electrons_with_the_hole": 0.48, "range_of_the_like_atoms'_initial-state_shifts_from_this_one_eV": [-0.06, 0.07], "correction_for_the_hole's_images_already_included_eV": -0.29}}, {"line": "Ru 3d5/2", "atom": "Ru4", "which_is": "surface Ru bonded to H and 9 Ru, and to C of the species", "atoms_like_it_with_itself": 1, "bond_lengths_ang": {"H": [1.95], "Ru": "2.58 to 2.72", "species C": [2.37]}, "height_over_the_clean_face's_outermost_heavy_atom_ang": -1.2, "binding_energy_eV": {"r²SCAN": 279.59, "RPBE": 279.63, "PBEsol": 279.65}, "shifts": [{"from": "the substrate's own line", "eV": {"r²SCAN": -0.4, "RPBE": -0.37, "PBEsol": -0.34}, "initial-state_part_in_r²SCAN_eV": -0.39, "final-state_part_in_r²SCAN_eV": -0.01}], "in_r²SCAN": {"bader_charge_without_and_with_the_hole_e": [0.05, -0.24], "correction_for_the_hole's_images_already_included_eV": 0.0}}], "agreement_of_the_functionals": {"shifts_whose_sign_they_agree_on": 4, "shifts_whose_sign_they_disagree_on": 0, "other_shifts_within_0.1_eV_of_zero_in_one_or_more": 1, "their_mean_span": "0.10 eV, or 38% of the shifts' mean size"}, "clean_face's_top_atoms'_binding_energies_in_r²SCAN_eV": ["Ru bonded to O and 9 Ru, 1.1 Å deep: 280.10", "Ru bonded to 9 Ru, 1.2 Å deep: 279.49", "Ru bonded to 12 Ru, 3.2 Å deep: 280.20"], "structure": {"about": "In Å, with z along the outward normal. The atoms with lines are numbered, and the rest of the species and the slab's nearest atoms follow.", "cell_ang": [[10.788, 0.0, 0.0], [-5.394, 9.343, 0.0], [0.0, 0.0, 24.0]], "atoms": ["Ru1 0.00 0.00 0.00", "C2 0.02 0.96 -1.95", "C3 -0.76 -1.08 1.73", "Ru4 0.02 0.83 -4.31", "C 0.73 2.08 -0.04", "C -0.70 2.08 -0.05", "C -1.15 1.38 -1.20", "C 1.18 1.37 -1.19", "H 1.36 2.53 0.71", "H -1.34 2.54 0.69", "H -2.18 1.20 -1.48", "H 0.02 0.00 -2.54", "H 2.21 1.18 -1.46", "C 0.67 -1.08 1.76", "C 1.15 -1.76 0.60", "C 0.01 -2.18 -0.15", "C -1.16 -1.77 0.54", "H -1.41 -0.65 2.47", "H 1.28 -0.64 2.54", "H 2.18 -1.91 0.33", "H 0.04 -2.70 -1.10", "H -2.18 -1.93 0.21", "Ru 1.39 1.61 -6.35", "Ru 0.03 -0.77 -6.36", "Ru -1.35 1.61 -6.36", "O 2.72 -0.75 -3.13", "O -2.67 -0.75 -3.13", "Ru -1.25 -1.58 -4.27", "Ru 1.30 -1.58 -4.27", "Ru -1.41 3.12 -4.27", "Ru 1.46 3.12 -4.26", "Ru 2.73 0.90 -4.28", "Ru -2.69 0.90 -4.28", "O 0.03 3.94 -3.14", "Ru 0.02 -3.77 -4.26", "O 0.03 -5.41 -3.12"]}, "run_times": ["the ground state of a slab in VASP, in PBEsol and then RPBE and then r²SCAN (89 atoms): 1,916 s on 16 vCPUs (AMD EPYC).", "a core hole of a slab in VASP, in PBEsol and then RPBE and then r²SCAN, 4 runs (89 atoms): 1,800 to 2,930 s each on 16 vCPUs (AMD EPYC)."]}